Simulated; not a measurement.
{"formula": "ScPO4·2H2O", "space_group": "P2_1/c", "property": "elastic stiffness", "method": {"name": "r²SCAN, from the stresses under strains of about 1% with the atoms relaxed, at 0 K", "program": "dft", "known_error": "In our tests of r²SCAN on semiconductors and insulators without moments, the bulk modulus was typically 6% from the measured one (167 crystals), and the shear modulus 4%, mostly too high (57)."}, "notes": ["The constants are the independent ones, in Voigt's notation, with x along a and y in the plane of a and b.", "The first three moduli are a polycrystal's, as Hill's means of Reuss's and Voigt's bounds, and they give the sound speeds and the Debye temperature. The hydrostatic bulk modulus is a single crystal's, in the limit of zero pressure. The minimum conductivity is Cahill's estimate of what vibrations alone would carry in the same solid fully disordered, at high temperature, and isn't the crystal's.", "An elastically stable crystal can still have unstable vibrations.", "The remaining notes are on the crystal's structure and ground state.", "The gap in r²SCAN is typically 20 to 30% too narrow, by our tests."], "values": {"bulk_modulus_GPa": 58.8, "shear_modulus_GPa": 30.3, "young_modulus_GPa": 77.5, "poisson_ratio": 0.28, "elastically_stable": true, "elastic_constants_GPa": {"C11": 116, "C12": 51.2, "C13": 26.1, "C22": 93.4, "C23": 27.7, "C33": 122, "C44": 19.4, "C55": 22.9, "C66": 48.1, "C15": 13.5, "C25": 1.0, "C35": 8.2, "C46": -0.7}, "density_g_per_cm3": 2.35, "hydrostatic_bulk_modulus_GPa": 57.5, "bulk_modulus_bounds_GPa": [57.5, 60.1], "shear_modulus_bounds_GPa": [27.4, 33.1], "universal_anisotropy_index": 1.1, "bulk_over_shear_modulus": 1.94, "young_moduli_along_x_y_z_GPa": [80.1, 67.0, 110], "linear_compressibilities_along_x_y_z_per_TPa": [5.2, 6.11, 6.09], "longitudinal_sound_speed_km_per_s": 6.49, "transverse_sound_speed_km_per_s": 3.59, "mean_sound_speed_km_per_s": 4.0, "debye_temperature_K": 546, "minimum_lattice_thermal_conductivity_W_per_m_K": 1.6}, "measured": ["Measured: density 2.344 g/cm³ (kolbeckite, calculated from X-ray cell).", "Measured: density 2.35 g/cm³ (sterrettite, natural mineral, relative density).", "Measured: density 2.35 g/cm³ (kolbeckite, measured specific gravity)."], "structure": {"cell": {"a": 5.423, "b": 10.295, "c": 10.239, "beta": 119.6}, "sites": [["Sc", "4e", 0.1201, 0.1733, 0.2047], ["H", "4e", 0.0959, 0.0435, 0.7543], ["H", "4e", 0.3607, 0.1616, 0.5248], ["H", "4e", 0.3599, 0.5454, 0.2899], ["H", "4e", 0.412, 0.6897, 0.0226], ["P", "4e", 0.269, 0.6457, 0.6792], ["O", "4e", 0.0783, 0.6777, 0.747], ["O", "4e", 0.1454, 0.7046, 0.5212], ["O", "4e", 0.1601, 0.5475, 0.2639], ["O", "4e", 0.2935, 0.497, 0.6735], ["O", "4e", 0.4023, 0.1495, 0.4432], ["O", "4e", 0.4347, 0.2046, 0.7188]], "relaxed_in": "r²SCAN", "starting_structure": "a measured one from the Crystallography Open Database"}, "ground_state": {"method": "r²SCAN", "program": "dft", "energy_above_hull_meV_per_atom": 3, "magnetic_order": "none"}, "run_times": {"this_property": ["r²SCAN relaxation in a fixed cell for the elastic constants, 9 runs (48 atoms, 54 k-points): from 15 s (2 steps) to 49 s (6 steps) on 16 vCPUs (AMD EPYC), summing to 5.6 min."]}}